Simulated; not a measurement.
{"formula": "Zr4ZnAlN2", "space_group": "P-6m2", "property": "relaxed structure and formation energy", "method": {"name": "r²SCAN", "program": "dft", "known_error": "On compounds other than oxides and halides in our tests, it missed measured formation enthalpies by 0.06 eV per atom and volumes by 1.6% on average. Its competing phases and elements may have used any of our builds. Put on one zero, their energies agreed within 0.13 meV per atom in nine of ten, but about one magnetic run in fifty ended in another state."}, "notes": ["A learned potential took the relaxation's first steps, and DFT finished it. No distortion of lower symmetry was looked for, except any that an order of spins or orbitals brings, so the crystal may be unstable against one.", "The hull is built from a list of measured and predicted phases of these elements, in the same method. Most of those were relaxed by a learned potential and then loosely by DFT, which in a few left the potential's cell as it was.", "In our tests the cohesive energies of 22 transition metals missed by 0.4 eV per atom on average, and a compound carries its elements' errors in proportion.", "The states at the Fermi level are averaged over about 0.1 eV.", "A label such as Zr1 counts that element's sites, in the structure's order.", "Our list of phases has no other structure of this formula, so none was compared."], "values": {"formation_energy_eV_per_atom": -1.137, "energy_above_hull_meV_per_atom": 87, "cohesive_energy_eV_per_atom": 5.81, "band_gap_eV": 0.0, "states_at_fermi_level_per_eV_per_atom": 0.34, "unenhanced_sommerfeld_coefficient_mJ_per_K2_per_mol_of_atoms": 0.79, "density_g_per_cm3": 6.17, "volume_Å3_per_atom": 16.32, "magnetic_order": "none", "dimensions_of_bonding": 3, "is_polar": false, "nearest_neighbours_Å": {"Zr–N": 2.25, "Zr–Zn": 2.93, "Zr–Al": 2.98}, "neighbours": {"Zr1": "3 N at 2.28 Å, 3 Al at 2.98 Å and 9 Zr (3 at 3.15 and 6 at 3.27 Å)", "Zr2": "3 N at 2.25 Å, 3 Zn at 2.93 Å and 9 Zr (3 at 3.15 and 6 at 3.27 Å)", "Zn": "6 Zr at 2.93 Å and 6 Zn at 3.27 Å [anticuboctahedron]", "Al": "6 Zr at 2.98 Å and 6 Al at 3.27 Å [anticuboctahedron]", "N": "6 Zr (3 at 2.25 and 3 at 2.28 Å) [NZr₆ octahedron]"}, "lowest_mixture_of_other_formulas": [{"formula": "Zr3AlN", "space_group": "Cmcm", "share_of_atoms": 0.357, "formation_energy_eV_per_atom": -1.095, "structure_is_from": "the Materials Project"}, {"formula": "ZrN", "space_group": "P6_3/mmc", "share_of_atoms": 0.286, "formation_energy_eV_per_atom": -1.953, "structure_is_from": "our own calculations"}, {"formula": "Zr3Zn3N", "space_group": "Fd-3m", "share_of_atoms": 0.25, "formation_energy_eV_per_atom": -0.849, "structure_is_from": "the Materials Project"}, {"formula": "Zr2ZnAl3", "space_group": "R-3m", "share_of_atoms": 0.107, "formation_energy_eV_per_atom": -0.582, "structure_is_from": "the Materials Project"}], "energy_above_that_mixture_meV_per_atom": 87}, "structure": {"cell": {"a": 3.265, "c": 14.139}, "sites": [["Zr", "2g", 0, 0, 0.3364], ["Zr", "2h", "1/3", "2/3", 0.1582], ["Zn", "1a", 0, 0, 0], ["Al", "1d", "1/3", "2/3", 0.5], ["N", "2i", "2/3", "1/3", 0.2452]], "relaxed_in": "r²SCAN", "before_relaxation": {"source": "a calculated one from the Open Quantum Materials Database", "space_group": "P-6m2", "cell": {"a": 3.273, "c": 14.173}, "sites": [["Zr", "2g", 0, 0, 0.338], ["Zr", "2h", "1/3", "2/3", 0.1597], ["Zn", "1a", 0, 0, 0], ["Al", "1d", "1/3", "2/3", 0.5], ["N", "2i", "2/3", "1/3", 0.2476]]}}, "notes_on_the_results": {"notes": ["Through its 3 N, each Zr shares edges with 3 Zr, and corners with 9 Zr (Zr–N–Zr 91 to 179°). That count leaves out Zn and Al.", "The formation energy is relative to ω-Zr (lower in r²SCAN than its usual form), hcp Zn, fcc Al and N₂ molecules.", "The ZrN in the mixture lies 16 meV per atom below a measured form, which is in space group Fm-3m (COD 1538058).", "No lower state came from starting with parallel spins."]}, "run_times": {"relaxation_and_ground_state": ["The learned potential PET-MAD, first guess at the structure, which DFT may not use (8 atoms): 11 s on 4 vCPUs (AMD EPYC).", "r²SCAN single point, 5 runs (8 atoms): from 9 s (363 k-points, light settings) to 16 s (900 k-points) on 4 vCPUs (AMD EPYC), summing to 66 s.", "r²SCAN relaxation (8 atoms, 363 k-points, 6 steps): 15 s on 4 vCPUs (AMD EPYC).", "r²SCAN single point with band energies (8 atoms, 432 k-points, bands at 150 k-points): 23 s on 4 vCPUs (AMD EPYC).", "Together these used 7.7 vCPU-minutes."]}}